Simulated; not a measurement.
{"formula": "AgVP2S6", "space_group": "P2/c", "property": "lattice thermal conductivity", "of": {"temperature_K": 600}, "method": {"name": "the phonons' Boltzmann equation with three-phonon, four-phonon and isotope scattering but none by spins, and wave-like tunnelling between branches, on forces from r²SCAN+rVV10", "program": "The DFT code, phono3py 4.13 and FourPhonon 1.3, with our own scripts for the force constants", "known_error": "In our tests near 300 K, some in PBEsol, crystals that were too anharmonic for this method or had imaginary modes came out at 0.3 to 4 times the measured value."}, "notes": ["The forces are those of the antiferromagnetic state that was calculated, at 0 K. Heat that the spins carry is left out, and so is their scattering of phonons. That scattering would lower the lattice's part, above all where the spins are disordered. In our test at 300 K, MnF₂, MnO and MnTe, and NiO and Fe₂O₃ with a U, came out at 0.7 to 1.4 times their measured conductivities, but Cr₂O₃ at 3.4 times.", "An element's sites are numbered in the order in which the structure lists them.", "Wavevectors q are in the reciprocal axes of the conventional cell.", "The remaining notes are on the crystal's structure and ground state.", "Without a U, the gap in r²SCAN+rVV10 of a compound with moments on an open d shell can be several times too narrow.", "r²SCAN+rVV10 can choose the wrong magnetic order, or give one to a crystal that really has none."], "caution": "Some of these results are doubtful; see the notes after them.", "structure": {"cell": {"a": 6.768, "b": 10.647, "c": 5.929, "beta": 106.64}, "sites": [["Ag", "2e", 0, 0.0642, 0.25], ["V", "2e", 0, 0.4183, 0.25], ["P", "4g", 0.1705, 0.2529, 0.8004], ["S", "4g", 0.2284, 0.421, 0.9911], ["S", "4g", 0.2402, 0.2694, 0.4883], ["S", "4g", 0.2826, 0.1023, 0.9852]], "relaxed_in": "r²SCAN+rVV10", "starting_structure": "a measured one from the Crystallography Open Database"}, "values": {"conductivity_W_per_m_K": null}, "ground_state": {"method": "r²SCAN+rVV10", "program": "dft", "energy_above_hull_meV_per_atom": 0, "magnetic_order": "antiferromagnetic"}, "notes_on_the_results": {"notes": ["The conductivity isn't settled, since at 600 K the calculated widths of its phonons are on average 23.6% of their frequencies, counting none as over 100%, and we trust this perturbation theory only up to 8%. Without four-phonon scattering, whose calculated rates are unsure once they are so high, the mean width would be 12.6%. The fitted force constants give no imaginary phonon.", "Much of the heat would pass by tunnelling between modes, which this method overestimates in a crystal of weakly bound layers, chains or molecules. The solution itself came to 0.41 W/(m K), as a mean over directions. That and the figures below may be far off, and count as no values. In our tests, crystals that were too anharmonic mostly came out at 0.4 to 0.9 times their measured conductivities, but CuI at 4 times. The force constants were fitted to the forces in 70 randomly displaced supercells, with Born charges found by perturbation theory with PBEsol+U, on the crystal as relaxed in that, with a U of 2.4 eV on V.", "By direction, the solution came to 0.27 W/(m K) along a, 0.39 along b and 0.58 along c, and its principal values are 0.26, 0.39 and 0.58. The lowest lies 4° from the normal to b and c. The lowest isn't settled, since much of it is tunnelling between modes, which this method overestimates across weakly bound layers or chains.", "The heat capacity is 1.94 MJ/(m³ K). In displacements as large as classical thermal motion's, the cubic forces are 23% of the harmonic ones. The strongest bonds set that figure, which says little of a loosely held atom. Over all the modes, most of which carry little heat, the phonons' widths are on average 23.6% of their frequencies, and would be 12.6% without four-phonon scattering. Four-phonon collisions make 36% of the scattering of those that carry the heat.", "Half of the heat is carried by phonons below 86 cm⁻¹, and nine tenths below 296, in a spectrum that reaches 651 and whose widest gap runs from 428 to 503. Half is carried by free paths of over 0.51 nm, in modes that hold 4.2% of the heat capacity. Half is carried by phonons that are faster than 1.3 km/s, and half by those that live longer than 0.46 ps. These medians follow whichever modes still carry the heat, so more scattering can raise them.", "By frequency, in steps of 100 cm⁻¹ from zero, the shares of the heat are 54, 16, 20, 4, 0 and 3%, with 2% above 600. By branch, counted from the lowest at each wavevector, the first 6 carry 20, 6, 2, 2, 4 and 1%, and the other 54 together 66%.", "These are the 8 modes with the largest shares of the heat on this mesh of 315 wavevectors, each with its number of equivalent wavevectors, its frequency, speed and lifetime, and their joint share: branch 1 at q = (1/7, 0, 0), ×2, 9 cm⁻¹, 1.3 km/s, 30 ps, 5.8%; branch 1 at q = (0, 0, 1/9), ×2, 10 cm⁻¹, 2.0 km/s, 7.2 ps, 3.0%; branch 2 at q = (1/7, 0, 0), ×2, 11 cm⁻¹, 1.5 km/s, 11 ps, 2.9%; branch 5 at q = (1/7, 1/5, 0), ×4, 33 cm⁻¹, 3.4 km/s, 1.1 ps, 2.4%; branch 1 at q = (1/7, 0, −1/9), ×2, 18 cm⁻¹, 2.1 km/s, 4.6 ps, 2.4%; branch 1 at q = (1/7, 1/5, −1/9), ×4, 19 cm⁻¹, 1.6 km/s, 2.9 ps, 1.5%; branch 3 at q = (1/7, 0, 0), ×2, 22 cm⁻¹, 2.7 km/s, 1.7 ps, 1.4%; branch 1 at q = (1/7, 1/5, 0), ×4, 16 cm⁻¹, 1.7 km/s, 2.2 ps, 1.3%. The modes nearest Γ also stand for the longer waves that the mesh misses, so their shares, and those of the lowest frequencies, depend on the mesh. The four-phonon rates are sampled at random, so the lifetime and share of a mode that is scattered mostly that way can be far off.", "It would be 31% higher without four-phonon scattering, the same with one isotope of each element, and the same by relaxation times. Tunnelling between modes gives 74% of it, or 0.30 W/(m K), which is left out of the shares of the heat above. Our own correction for the longest sound waves, which phono3py's mesh samples poorly, gives 3% of the conductivity. In grains of 100 nm, whose walls scatter every phonon, it is 0.41 W/(m K), or 100% as much. Of the heat in those grains, tunnelling aside, half is carried below 96 cm⁻¹ and nine tenths below 299, and the lowest three branches carry 25%. Tunnelling isn't calculated again for the mean values without four-phonon scattering, with one isotope of each element and in grains, but is held at 0.30 W/(m K).", "By the fitted force constants, the lowest optical mode at Γ is 22 cm⁻¹, with 67% of its kinetic energy on Ag and 25% on S (17% on S3); and the lowest mode of the waves that double the cell, at q = (0, 1/2, 0), is 19 cm⁻¹, with 38% of its kinetic energy on S (13% on S1 and 13% on S3), 37% on Ag, 13% on P and 12% on V. Under 40 cm⁻¹ the fit can be off by tens of cm⁻¹, and can hide a weak instability.", "At 600 K its phonons are strongly damped. Heat then also shifts their frequencies, which is left out, and can change the value by a third or more.", "A separate calculation of its harmonic spectrum, by frozen waves, found no imaginary mode at its own wavevectors.", "The remaining notes are on the crystal's structure and ground state.", "Against the structure on which the magnetic orders were first compared, the lowest one's relaxation strains the crystal by up to 1.6% and shifts atoms by up to 0.13 Å."]}, "run_times": {"this_property": ["Drawing of randomly displaced supercells: 2 s on 4 vCPUs (Intel Xeon).", "r²SCAN+rVV10 single point, 72 runs (spin-polarised): from 48 s (60 atoms, 12 k-points) to 6.8 min (100 atoms, 10 k-points) on 16 vCPUs, summing to 3.2 h.", "r²SCAN+rVV10 single point, 2 runs (100 atoms, 40 k-points, spin-polarised): 4.5 to 6.0 min each on 32 vCPUs (AMD EPYC).", "PBEsol+U single point, 4 runs (20 atoms, spin-polarised): from 13 s (12 k-points, light settings) to 31 s (24 k-points) on 4 vCPUs (AMD EPYC), summing to 88 s.", "PBEsol+U single point (20 atoms, 96 k-points, spin-polarised): 32 s on 16 vCPUs (AMD EPYC).", "PBEsol+U search for the lowest filling of the orbitals, 2 runs (20 atoms, 8 k-points, spin-polarised, light settings): 20 to 40 s each on 4 vCPUs (AMD EPYC).", "PBEsol+U relaxation, 2 runs (20 atoms, spin-polarised): 37 s (108 k-points, 2 steps) and 56 s (48 k-points, 9 steps) on 16 vCPUs (AMD EPYC).", "PBEsol+U single point with band energies, 3 runs (20 atoms, 108 k-points, spin-polarised): from 29 s (bands at 20 k-points) to 60 s (bands at 114 k-points) on 16 vCPUs (AMD EPYC), summing to 2.2 min.", "PBEsol+U DFPT permittivity and Born charges with their ground state (20 atoms, 108 k-points, 240-point k-mesh for the field's response in a reduced basis, spin-polarised): 11 min on 32 vCPUs (AMD EPYC).", "phono3py and FourPhonon, phonon Boltzmann transport with three-phonon scattering and randomly sampled four-phonon processes, after a fit of force constants to given forces (20 atoms, 315 three-phonon q-points): 5.3 min on 16 vCPUs (Intel Xeon).", "Together these used 65 vCPU-hours."]}}